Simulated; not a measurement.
{"formula": "Y4Rh2Pd", "space_group": "I-42d", "property": "orbital make-up of the electronic states", "method": {"name": "r²SCAN, with Löwdin's projections of the states", "program": "our DFT code", "known_error": "In our tests on 61 crystals, our DFT code and VASP agreed within 0.05 eV on a centre and 1 point on a share nine times in ten, but another choice of orbitals often changes a share by 10 to 60% of itself, and typically moves a centre by 0.1 eV, or by 0.3 for an early metal's d and 0.7 for a metal's p."}, "notes": ["Our DFT code projects the states on free atoms' orbitals, made orthogonal by Löwdin's method, and our own script averages over energy, so counts and shares are approximate.", "A shell's centre is the mean energy of the middle 80% of its filled states, over all its element's atoms, and its marks are the means around their 10% and 90% points. Its count includes its share of the bonds, so a formally empty shell has one too.", "Energies are from the Fermi level, and states are counted down to −12 eV, or −17 for Y 4d. A shell may have gaps between its marks, so its centre is a mean and needn't be a level. Weight in a distant band can pull a mark far out, and the centre too.", "Densities of states are of both spins, and are converged to about 5%, except beside narrow peaks and in dips. Those at the Fermi level are averaged over about 0.1 eV, so beside a steep edge they take in its tail.", "The rest of the states lies in shells that aren't named, such as most elements' outer s, or in no orbital, as between the atoms. Most metals' empty p shells aren't projected on, so their neighbours' counts and shares take in part of that weight.", "The d shell of Y is wide enough to take in part of the neighbours' states, so its weight in the filled states and at the Fermi level can be too high."], "values": {"filled_shells": {"Y 4d": {"electrons_per_atom": 1.9, "centre_eV": -2.24, "lower_mark_eV": -3.8, "upper_mark_eV": -0.4}, "Rh 4d": {"electrons_per_atom": 8.5, "centre_eV": -2.47, "lower_mark_eV": -3.2, "upper_mark_eV": -1.7}, "Pd 4d": {"electrons_per_atom": 9.3, "centre_eV": -3.64, "lower_mark_eV": -4.0, "upper_mark_eV": -2.6}}, "states_at_the_fermi_level_per_eV_per_atom": 0.32, "mean_states_per_eV_per_atom_in_ranges_from_the_fermi_level": {"−1.5 to 0 eV": 0.4, "−0.3 to 0 eV": 0.46, "0 to 0.3 eV": 0.53, "0 to 1.5 eV": 0.92}, "shares_at_the_fermi_level_percent": {"Y 4d": 59, "Rh 4d": 11, "Pd 4d": 3, "the rest": 27}, "states_at_the_fermi_level_per_eV_per_atom_of_its_element": {"Y 4d": 0.33, "Rh 4d": 0.12, "Pd 4d": 0.063}}, "structure": {"cell": {"a": 8.662, "c": 8.593}, "sites": [["Y", "16e", 0.0603, 0.188, 0.3205], ["Rh", "8d", 0.3697, 0.25, 0.125], ["Pd", "4a", 0, 0, 0]], "relaxed_in": "r²SCAN", "starting_structure": "a calculated one from the Alexandria database"}, "ground_state": {"method": "r²SCAN", "program": "our DFT code", "energy_above_hull_meV_per_atom": 44, "magnetic_order": "none"}, "notes_on_the_results": {"notes": ["Within 1.5 eV of the Fermi level the density of states, per eV and atom and averaged over about 0.1 eV, is highest (1.60) at +1.00 eV. Within 1.5 eV of the Fermi level it is lowest (0.12) at −1.35 eV."]}, "run_times": {"this_property": ["Our DFT code, r²SCAN single point with density of states (14 atoms, 6×6×6 k-mesh, 11×11×11 k-mesh for the density of states): 90 s on 16 vCPUs (Intel Xeon)."]}}